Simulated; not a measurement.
{"material": "amorphous Si₆₀B₂₂Al₁₈ oxynitride with 41% N", "nominal_atomic_percent": {"Al": 7.22, "B": 8.82, "N": 24.56, "O": 35.34, "Si": 24.06}, "how_its_cells_were_made": "The learned potential PET-MAD-S 1.6 cooled 6 melts of about 99 atoms (starting temperature 3800 to 4400 K) at 100 to 120 K/ps, with its pressure corrected to DFT's, to 45% of their starting temperature, and then to 300 K in a few ps. VASP, in r²SCAN+rVV10 without spin, then relaxed each glass's atoms and volume at 0 K. Springs kept the hot anions from pairing. So fast a quench leaves more disorder than a real glass has, and the composition may really crystallise or unmix.", "caution": "Some of these results are doubtful; see the notes after them.", "cell": "Number 2 of 6. One cell's values scatter about the glass's.", "atoms_in_the_cell": {"Al": 7, "B": 9, "N": 24, "O": 36, "Si": 24}, "structure": {"method": "A learned potential's quench, last relaxed in r²SCAN+rVV10 by our DFT code.", "cubic_cell_side_angstrom": 10.933, "positions_angstrom": {"Al": [[5.55, 3.77, 8.34], [10.81, 5.78, 6.92], [1.7, 0.65, 9.93], [0.62, 0.1, 3.19], [8.48, 4.31, 1.51], [1.01, 7.98, 5.75], [1.85, 3.61, 3.79]], "B": [[7.47, 3.23, 3.98], [2.35, 5.07, 10.78], [9.72, 2.48, 2.39], [4.49, 7.65, 3.86], [8.37, 5.17, 5.25], [3.27, 1.05, 2.97], [10.26, 9.37, 2.99], [7.43, 9.95, 4.5], [5.84, 9.4, 9.06]], "N": [[10.09, 7.65, 5.95], [9.95, 3.06, 1.1], [8.83, 3.18, 3.33], [9.94, 8.04, 0.18], [3.1, 0.61, 8.67], [9.75, 8.04, 3.06], [9.27, 4.81, 6.34], [9.13, 8.73, 8.52], [4.62, 0.65, 2.58], [10.39, 6.39, 8.68], [5.79, 2.09, 9.51], [1.11, 4.58, 7.93], [7.92, 0.37, 8.03], [0.92, 4.99, 10.83], [10.8, 10.07, 1.85], [3.82, 3.37, 8.34], [4.84, 9.37, 8.26], [9.2, 2.03, 6.0], [7.37, 4.08, 5.12], [9.62, 5.66, 1.56], [2.96, 1.98, 10.82], [2.38, 0.26, 3.69], [7.15, 4.17, 0.29], [4.35, 9.1, 3.83]], "O": [[5.26, 6.99, 2.92], [5.31, 0.86, 7.18], [3.06, 4.59, 0.93], [1.41, 6.25, 5.73], [8.02, 6.58, 10.03], [7.61, 7.41, 1.73], [7.04, 2.9, 7.48], [3.38, 10.35, 6.12], [3.55, 5.57, 7.03], [0.62, 3.1, 4.93], [0.24, 1.64, 9.91], [1.01, 10.05, 10.37], [0.92, 8.73, 7.34], [7.68, 0.07, 5.33], [2.74, 2.39, 2.62], [6.45, 2.45, 3.58], [10.0, 10.41, 6.71], [4.93, 3.08, 1.54], [6.89, 1.55, 1.14], [1.84, 8.79, 4.54], [9.86, 3.9, 9.5], [6.91, 9.57, 9.81], [9.31, 10.53, 10.47], [3.06, 4.44, 4.63], [5.5, 9.07, 1.39], [6.14, 5.22, 8.93], [3.87, 6.95, 4.85], [0.92, 4.44, 2.61], [10.42, 10.1, 4.16], [2.99, 5.49, 9.66], [5.69, 6.56, 0.28], [6.8, 10.24, 3.32], [7.78, 8.69, 4.86], [8.39, 2.0, 10.11], [10.52, 1.65, 3.2], [8.38, 6.21, 4.4]], "Si": [[8.27, 3.42, 6.44], [9.25, 7.31, 1.59], [9.39, 7.37, 9.58], [6.54, 1.34, 8.09], [3.01, 9.86, 4.62], [6.99, 2.52, 10.75], [5.3, 9.98, 2.74], [10.09, 2.58, 4.64], [6.75, 5.65, 10.35], [5.75, 1.89, 2.25], [0.05, 4.7, 1.32], [4.06, 10.69, 7.56], [10.59, 9.67, 0.23], [9.93, 2.51, 10.32], [8.74, 0.42, 6.49], [10.24, 8.87, 7.23], [2.77, 4.72, 8.2], [0.15, 4.98, 9.27], [6.01, 7.51, 1.55], [3.83, 1.99, 9.34], [3.37, 3.02, 1.12], [9.04, 7.69, 4.59], [8.39, 10.1, 9.22], [3.01, 5.77, 5.52]]}}, "density": {"method": "The volume that VASP's r²SCAN+rVV10 gave after the learned potential's quench.", "known_error": "It was 4% from the measured density (root mean square) in 45 oxide glasses and dense films.", "g_per_cm3": 2.38}, "thermal_conductivity": {"method": "Calculated by the harmonic theory of Allen and Feldman, in r²SCAN+rVV10 without spin, by our plane-wave PAW DFT code. That relaxed the cell's atoms again at its volume, to 0.003 eV/Å, and found its force constants by perturbation theory, at 500 eV and Γ. They were interpolated to 4×4×4 wavevectors, with the long-ranged forces of the Born charges. A mode's diffusivity sums its couplings to the others by the heat flux, and we gave that sum's delta function a Gaussian's standard deviation of 1.7 meV, which is four spacings of the lower half of the modes. The modes have Bose–Einstein statistics, and the structure is frozen at every temperature. Anharmonicity, the long free paths of sound waves, any electrons' heat and a film's interfaces are left out.", "known_error": "It usually reads low, and it failed its check on films. For about 55 bulk oxide glasses at room temperature, it gave a median 0.8 of the measured value, and 0.65 to 1.1 for eight in ten. About a quarter of those were measured as diffusivities, which we multiplied by our own heat capacities. For 19 oxide and nitride films the median was 0.8 too, but that range was 0.5 to 1.6, and it predicted the changes between one laboratory's films no better than assuming none. In–Zn and In–Ga–Zn oxides read 0.45 to 0.75, and no oxide of Hf or Zr could be checked. Other temperatures are nearly unchecked, and the cold values can be much lower still, as Si₃N₄'s was at 100 K.", "at_300_k_w_per_m_k": 0.907, "along_x_y_and_z_at_300_k_w_per_m_k": [0.856, 0.933, 0.932], "by_temperature_w_per_m_k": {"100 K": 0.401, "150 K": 0.59, "200 K": 0.728, "250 K": 0.83, "300 K": 0.907, "400 K": 1.01, "500 K": 1.08, "600 K": 1.12}}, "dielectric_response": {"method": "Perturbation theory in r²SCAN+rVV10 by our DFT code, on a shifted 2×2×2 mesh, with the ions' part from the harmonic modes at Γ. One soft mode can dominate that part in a cell.", "known_error": "These weren't themselves checked against measurements. In 356 oxide cells both constants were a median 2% above those of a method in VASP, whose static constant erred by about 25% against measured oxides. That one was 1.6 to 1.8 times too high for five of nine films with much La or Zr, and only 0.4 to 0.6 of the four highest measured constants, those of Nb₂O₅, SrTa₂O₆, LaLuO₃ and a bismuth borate.", "electronic_dielectric_constant": 2.73, "static_dielectric_constant": 5.36, "mean_born_charges_e": {"Al": 2.65, "B": 1.95, "N": -2.06, "O": -1.74, "Si": 3.16}}, "notes_on_the_results": {"caution": ["In this cell, as last relaxed in r²SCAN+rVV10 by our DFT code, boron has only two neighbours within 2 Å at 1 of 9 sites. The learned potential's fast quench often leaves such atoms, which a real glass needn't have. In r²SCAN+rVV10, cells with them typically have a harmonic mode at 1,800 to 2,100 cm⁻¹, which cells without them lack."]}, "run_times": ["r²SCAN+rVV10 relaxation, perturbation theory with a field and Allen–Feldman sums in our DFT code (100 atoms): 436 s on 16 vCPUs (AMD EPYC)."]}